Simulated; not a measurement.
{"formula": "IrPd2Pt6", "space_group": "C2/m", "property": "relaxed structure and formation energy", "method": {"name": "r²SCAN", "program": "dft", "known_error": "On alloys and other crystals with few anions or none in our tests, it missed measured formation enthalpies by 0.05 eV per atom and volumes by 1.5% on average. Its competing phases and elements may have used any of our builds. Put on one zero, their energies agreed within 0.13 meV per atom in nine of ten, but about one magnetic run in fifty ended in another state."}, "notes": ["A learned potential took the relaxation's first steps, and DFT finished it. No distortion of lower symmetry was looked for, except any that an order of spins or orbitals brings, so the crystal may be unstable against one.", "The values with spin–orbit coupling rest on a further run, with no atom moved and the spins started along c. All the others leave it out.", "The hull is built from a list of measured and predicted phases of these elements, in the same method. Most of those were relaxed by a learned potential and then loosely by DFT, which in a few left the potential's cell as it was.", "In our tests the cohesive energies of 22 transition metals missed by 0.4 eV per atom on average, and a compound carries its elements' errors in proportion.", "The states at the Fermi level are averaged over about 0.1 eV.", "A label such as Pt1 counts that element's sites, in the structure's order.", "The formation energy is relative to fcc Ir, fcc Pd (ferromagnetic in r²SCAN, unlike the real metal; the moments lower that metal by about 10 meV per Pd atom) and fcc Pt.", "Our list of phases has no other structure of this formula, so none was compared."], "caution": "Some of these results are doubtful; see the notes after them.", "structure": {"cell": {"a": 14.382, "b": 2.77, "c": 8.333, "beta": 125.18}, "sites": [["Ir", "2a", 0, 0, 0], ["Pd", "4i", 0.3341, 0, 0.9997], ["Pt", "4i", 0.0014, 0, 0.6698], ["Pt", "4i", 0.3331, 0, 0.3323], ["Pt", "4i", 0.336, 0, 0.6727]], "relaxed_in": "r²SCAN", "before_relaxation": {"source": "a calculated one from the Alexandria database", "space_group": "C2/m", "cell": {"a": 14.521, "b": 2.784, "c": 8.387, "beta": 124.98}, "sites": [["Ir", "2a", 0, 0, 0], ["Pd", "4i", 0.3345, 0, 0.9998], ["Pt", "4i", 0.0013, 0, 0.6692], ["Pt", "4i", 0.3329, 0, 0.3324], ["Pt", "4i", 0.336, 0, 0.6722]]}}, "values": {"formation_energy_eV_per_atom": 0.029, "energy_above_hull_meV_per_atom": 56, "cohesive_energy_eV_per_atom": 5.46, "band_gap_eV": 0.0, "states_at_fermi_level_per_eV_per_atom": 1.7, "unenhanced_sommerfeld_coefficient_mJ_per_K2_per_mol_of_atoms": 4.0, "density_g_per_cm3": 19.29, "volume_Å3_per_atom": 15.07, "magnetic_order": "ferromagnetic", "kind_of_order_is_decided_in_this_method": false, "formation_energy_with_spin_orbit_eV_per_atom": 0.022, "band_gap_with_spin_orbit_eV": 0.0, "dimensions_of_bonding": 3, "is_polar": false, "nearest_neighbours_Å": {"Ir–Pt": 2.74, "Pd–Pt": 2.74, "Pt–Pt": 2.76}, "neighbours": {"Ir": "6 Pt (4 at 2.74 and 2 at 2.76 Å), 4 Pd at 2.76 Å and 2 Ir at 2.77 Å [cuboctahedron]", "Pd": "6 Pt at 2.74 to 2.78 Å, 2 Ir at 2.76 Å and 4 Pd (2 at 2.77 and 2 at 2.79 Å) [cuboctahedron]", "Pt1": "2 Pd at 2.75 Å, 1 Ir at 2.76 Å and 9 Pt at 2.76 to 2.81 Å [cuboctahedron]", "Pt2": "9 Pt at 2.76 to 2.81 Å and 3 Pd (2 at 2.77 and 1 at 2.78 Å) [cuboctahedron]", "Pt3": "2 Ir at 2.74 Å, 1 Pd at 2.74 Å and 9 Pt at 2.76 to 2.85 Å [cuboctahedron]"}, "lowest_mixture_of_other_formulas": [{"formula": "PdPt3", "space_group": "Cmmm", "share_of_atoms": 0.889, "formation_energy_eV_per_atom": -0.03, "structure_is_from": "Alexandria"}, {"formula": "Ir", "share_of_atoms": 0.111}], "energy_above_that_mixture_meV_per_atom": 56}, "notes_on_the_results": {"notes": ["The magnetic order is undecided, since the lowest states are too close to rank with confidence. DFT often gives a metal weak moments that the real one lacks, so this one's may not be real.", "Its states at the Fermi level have no value with spin–orbit coupling, since the ground state and the further runs with it and without it don't all have the same net moment, which may or may not be the coupling's doing.", "The moments vanish in a run with spin–orbit coupling, so the magnetic order that is given may exist only without it."]}, "run_times": {"relaxation_and_ground_state": ["The learned potential PET-MAD, first guess at the structure, which DFT may not use (9 atoms): 12 s on 4 vCPUs (Intel Xeon).", "r²SCAN single point, 2 runs (9 atoms): 14 s (81 k-points, spin-polarised) and 15 s (375 k-points, light settings) on 4 vCPUs (AMD EPYC).", "r²SCAN single point, 57 runs: from 12 s (9 atoms, 648 k-points) to 51 s (18 atoms, 324 k-points, spin-polarised) on 16 vCPUs (AMD EPYC), summing to 22 min.", "r²SCAN relaxation, 4 runs (5 steps): from 20 s (9 atoms, 648 k-points) to 83 s (18 atoms, 324 k-points, spin-polarised) on 16 vCPUs (AMD EPYC), summing to 2.8 min.", "r²SCAN single point with band energies (9 atoms, 648 k-points, bands at 414 k-points, spin-polarised): 41 s on 16 vCPUs (AMD EPYC).", "r²SCAN single point with density of states (9 atoms, 144 k-points, 1,152-point k-mesh for the density of states, spin-polarised): 19 s on 16 vCPUs (AMD EPYC).", "r²SCAN+SOC single point with density of states, 2 runs (9 atoms, 144 k-points, 1,152-point k-mesh for the density of states): 69 to 76 s each on 16 vCPUs (AMD EPYC).", "r²SCAN+SOC single point with density of states (9 atoms, 144 k-points, 1,152-point k-mesh for the density of states): 5.5 min on 32 vCPUs (AMD EPYC).", "Together these used 10 vCPU-hours."]}}